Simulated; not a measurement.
{"formula": "DyNiSn", "space_group": "P-62m", "property": "plasma frequency and Fermi velocity", "method": {"name": "r²SCAN", "program": "Our DFT code and BoltzTraP2 26.3.1", "known_error": "In our tests on 28 metals, its plasma frequencies missed the measured ones by 13% in the median and were mostly too high, most of all in the magnets Fe and FeSn, at 1.7 and 2.6 times the measured."}, "notes": ["BoltzTraP2 interpolated the bands from 108 irreducible k-points. The sums over the Fermi surface are at 300 K, without spin–orbit coupling. The plasma frequency is Drude's, unscreened. All electrons are taken to have one mean free path λ, which isn't calculated. Correlations that make electrons heavier are left out.", "The remaining notes are on the crystal's structure and ground state.", "Dy is calculated as trivalent, with its 4f electrons held in the core, so their moment and levels are left out. Its PAW file is pslibrary's, regenerated with an added f projector that was set by agreement with VASP.", "The ground state's values with spin–orbit coupling are our DFT code's without it, plus the changes that VASP finds in r²SCAN, since our DFT code can't add it with our PAW files that hold 4f electrons in the core."], "structure": {"cell": {"a": 7.222, "c": 3.913}, "sites": [["Dy", "3f", 0.4088, 0, 0], ["Ni", "1a", 0, 0, 0], ["Ni", "2d", "1/3", "2/3", 0.5], ["Sn", "3g", 0.7443, 0, 0.5]], "relaxed_in": "r²SCAN", "starting_structure": "a calculated one from the Open Quantum Materials Database"}, "values": {"plasma_frequency_eV": 2.88, "rms_fermi_velocity_1e5_m_per_s": 4.23, "resistivity_times_mean_free_path_1e-16_ohm_m2": 25.6, "lowest_plasma_frequency_eV": 2.42, "highest_plasma_frequency_eV": 3.63, "resistivity_times_mean_free_path_along_best_axis_1e-16_ohm_m2": 15.3, "resistivity_times_mean_free_path_along_worst_axis_1e-16_ohm_m2": 38.4}, "ground_state": {"method": "r²SCAN", "program": "our DFT code", "energy_above_hull_meV_per_atom": 11, "magnetic_order_without_4f_moments": "none"}, "notes_on_the_results": {"notes": ["The plasma frequency is 2.42 eV in the ab plane and 3.63 along c, with a root mean square of 2.88. On their own k-mesh, these sums have 0.35 states per eV and atom at the Fermi level.", "The resistivity times λ is 38.4 × 10⁻¹⁶ Ω m² in the ab plane and 15.3 along c, with a harmonic mean of 25.6.", "The remaining notes are on the crystal's structure and ground state.", "The crystal lies 11 meV per atom above another structure of this formula, a measured one (COD 1525178) in space group Pnma."]}, "run_times": {"this_property": ["Our DFT code, r²SCAN single point with band energies, 2 runs (9 atoms, 360 k-points): 27 s (bands at 56 k-points) and 31 s (bands at 108 k-points) on 4 vCPUs (AMD EPYC).", "Our DFT code, r²SCAN single point with band energies (9 atoms, 360 k-points, bands at 320 k-points): 21 s on 16 vCPUs (AMD EPYC).", "BoltzTraP2, band interpolation and Boltzmann transport, 2 runs (9 atoms, 5 bands): 3 s (56 irreducible k-points) and 4 s (108 irreducible k-points) on 4 vCPUs (AMD EPYC).", "Together these used 9.9 vCPU-minutes."]}}